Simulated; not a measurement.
{"material": "amorphous SiO₂/largely crystalline HfO₂ with an oxide layer of 50% Pb and 50% Ti", "family": "dipole layers between amorphous silica and largely crystalline hafnia", "design": {"dopant": "Ti", "codopant": "Pb", "share": 50}, "added_cations_1e14_per_cm2": {"Pb": 3.63, "Ti": 3.63}, "method": "Learned potentials made this structure. NEP89 quenched the two films, and PET-MAD relaxed them, and then, with every mass set to 25 u, melted the middle of the stack at 5000 K, held it at 3200 K for 4.5 ps, cooled it to 1400 K in 9 ps and then to 100 K, and relaxed it. r²SCAN at 500 eV (PAW, Γ point, dipole correction) then relaxed it for up to 12 steps, towards 0.12 eV/Å. Atoms tagged 0 stayed where the potentials put them, and those tagged 2 moved as one body. The undoped stacks' and crystalline oxides' values were calculated beforehand in the DFT code, with the same PAW files. A threshold shift is the vacuum step of a blank, which is the same stack with a layer of HfO₂, less this stack's.", "check_against_measurements": "This method missed its check: for six elements, differences between mean shifts were 0.32 V off, where 0.25 was allowed and predicting no change gives 0.44. That supports a large change's direction, and not its size. The other quantities are unchecked. No measured shift was compared for Pb. Measured with Ti alone, in other stacks: about +0.25 V for 1 nm of its oxide (Maeng et al., Applied Physics Letters 96, 082905, 2010).", "limits": "There is no silicon channel, gate metal or fixed charge, and the layer was put at the interface by hand. The potentials have no explicit long-range electrostatics. PET-MAD's energies favour large dipoles more than r²SCAN's do, so it probably exaggerates differences between layers. The slab's free faces can set its gap. The melt's height is fixed by an assumed volume for each oxide, which the added thickness mostly repeats.", "note": "This is one small glass. Its step scatters from glass to glass by 0.6 to 1.2 V, depending on the layer, so only the mean of many is a prediction. A state's shares are as the DFT code divides it among the atoms, and another division would give other shares.", "zero_of_the_shifts": "The blank only adds HfO₂ to HfO₂, which should shift nothing, yet its vacuum step lies 0.26 ± 0.05 V from that of the stack with no layer, for an unknown cause. So the zero of these shifts is unsure by about that much, and those from the blank were mostly more negative than the measured ones.", "threshold_shift_of_all_cells_V": {"mean": -0.456, "standard_error": 0.061, "cells": 127, "mean_from_the_stack_with_no_layer": -0.196}, "r2SCAN": {"vacuum_step_hafnia_less_silica_eV": -0.976, "slab_gap_eV": 2.704, "highest_filled_state_shares": {"O": 0.73, "Si": 0.0, "Hf": 0.04, "Pb": 0.22, "Ti": 0.0}, "lowest_empty_state_shares": {"O": 0.18, "Si": 0.01, "Hf": 0.01, "Pb": 0.01, "Ti": 0.79}, "threshold_shift_V": -0.03, "largest_force_left_eV_per_angstrom": 0.077, "dopants": {"Pb": {"effective_coordination_number": 3.37, "oxygen_bond_angstrom": 2.339, "share_of_its_oxygens_on_Si": 0.31, "share_of_its_oxygens_on_Hf": 0.85}, "Ti": {"effective_coordination_number": 4.68, "oxygen_bond_angstrom": 1.913, "share_of_its_oxygens_on_Si": 0.26, "share_of_its_oxygens_on_Hf": 0.74}}, "Si_O_Si_bridges": 43, "oxygens_on_one_Si": 10, "O_O_bonds": 0}, "structure_from_the_learned_potentials": {"cell_angstrom": [10.5, 10.5, 29.0], "elements": "O Si O Si O O O O O O Si O Si O O O O Si O Si O O O Si O O Si O O O O Si Si Si O O Si O Si O O O O O O O Si Si Si O Si O Si Si O Si O O O O Si O Si Si O O O O O O Si O O Hf O O Hf Hf Hf Hf O Hf O O Hf O Hf Hf Hf Hf O Hf O O O Hf O O Hf Hf O O O O O O O O O O O Hf Hf O O O O O Hf O Hf Hf O Hf Hf O O O Hf O O O O O O O Hf O O O O O O O O Pb Ti O Pb Ti O O O O O Ti O Pb Pb O Ti O O O", "tags": "01110011101001001010010001100110000011100011000111010000011110111111101121121222211212222111122112211222212212121121222121121112222112111112121111111111111111111111", "positions_angstrom": [[3.092, 1.121, 7.425], [0.426, 8.494, 11.211], [5.208, 5.932, 9.766], [5.918, 9.056, 10.711], [2.183, 6.984, 5.633], [3.866, 6.94, 7.674], [1.736, 2.191, 9.442], [10.175, 9.894, 10.786], [3.06, 0.832, 11.253], [9.058, 6.115, 8.343], [2.924, 9.86, 10.514], [5.565, 9.463, 7.266], [1.804, 0.98, 8.39], [10.422, 4.45, 9.345], [3.583, 2.873, 5.611], [0.832, 9.074, 6.272], [9.458, 1.906, 9.932], [8.568, 6.41, 6.832], [2.056, 10.087, 9.171], [7.041, 9.083, 7.828], [3.903, 4.361, 7.908], [4.114, 4.63, 16.034], [1.005, 6.893, 7.945], [4.42, 4.039, 6.393], [9.868, 6.897, 5.943], [2.792, 3.435, 18.038], [7.263, 0.344, 12.903], [9.535, 0.22, 5.264], [8.294, 2.97, 7.893], [0.673, 1.661, 11.829], [4.397, 9.323, 10.21], [8.001, 0.454, 5.797], [0.483, 0.132, 5.999], [3.167, 1.306, 5.819], [6.786, 10.088, 5.059], [8.024, 4.979, 6.21], [2.511, 5.123, 11.415], [1.148, 5.48, 12.203], [7.927, 4.874, 11.61], [7.524, 7.674, 7.074], [7.779, 2.079, 5.618], [0.487, 0.898, 7.445], [6.916, 8.91, 9.431], [2.778, 8.032, 16.131], [7.997, 10.326, 7.326], [5.934, 3.531, 6.6], [3.774, 6.914, 6.03], [9.097, 3.37, 9.29], [2.021, 2.099, 11.036], [1.882, 10.477, 15.559], [7.532, 3.424, 6.542], [3.851, 5.813, 12.072], [3.947, 5.738, 8.781], [5.308, 9.598, 5.669], [4.627, 8.132, 5.318], [0.841, 7.464, 6.421], [4.285, 0.281, 5.252], [6.39, 10.303, 11.608], [7.479, 10.21, 18.401], [2.031, 8.82, 11.37], [9.831, 0.951, 11.199], [4.343, 5.45, 5.565], [0.017, 6.129, 9.027], [5.28, 6.176, 11.385], [7.961, 4.011, 10.259], [5.824, 7.687, 11.594], [2.679, 3.482, 11.528], [2.64, 5.592, 9.826], [8.707, 0.876, 12.342], [1.712, 0.873, 5.187], [3.974, 3.254, 16.872], [8.68, 6.304, 11.508], [3.756, 3.078, 21.935], [3.647, 10.086, 16.358], [10.247, 1.289, 19.969], [8.957, 8.324, 23.889], [1.319, 8.134, 17.791], [10.254, 3.073, 23.517], [2.342, 8.325, 22.416], [5.006, 3.073, 23.519], [6.477, 10.073, 22.127], [6.758, 8.266, 18.174], [10.494, 5.581, 17.055], [9.006, 6.572, 21.931], [9.03, 10.164, 19.808], [8.956, 1.326, 23.889], [10.253, 6.572, 23.517], [10.255, 10.072, 23.518], [7.59, 1.323, 22.414], [1.165, 4.89, 18.639], [2.776, 8.292, 20.333], [3.946, 3.165, 19.85], [0.049, 3.246, 18.26], [9.006, 10.072, 21.932], [3.708, 8.326, 23.893], [6.755, 4.763, 18.377], [10.458, 7.983, 12.686], [3.707, 4.83, 23.893], [2.341, 4.826, 22.418], [4.029, 6.65, 19.777], [5.261, 3.119, 17.943], [0.898, 4.823, 23.939], [3.707, 1.326, 23.892], [8.957, 4.825, 23.89], [1.228, 6.575, 22.128], [2.806, 6.426, 18.124], [9.007, 3.074, 21.931], [6.15, 8.322, 23.937], [7.769, 1.315, 20.312], [6.479, 3.073, 22.128], [8.087, 6.629, 18.278], [5.005, 10.072, 23.518], [4.224, 6.696, 16.346], [8.091, 8.295, 20.231], [6.149, 1.323, 23.94], [5.474, 6.403, 17.979], [1.228, 3.074, 22.13], [1.228, 10.075, 22.129], [7.592, 4.823, 22.414], [10.482, 9.477, 18.661], [2.34, 1.325, 22.418], [9.231, 6.479, 19.928], [0.509, 6.902, 19.186], [7.59, 8.324, 22.414], [3.882, 10.077, 19.773], [2.584, 4.798, 20.276], [4.924, 0.34, 18.057], [3.756, 10.074, 21.934], [5.004, 6.572, 23.517], [6.477, 6.573, 22.127], [3.757, 6.576, 21.933], [7.826, 4.845, 20.158], [6.352, 5.118, 11.997], [0.899, 8.324, 23.941], [5.231, 8.6, 16.763], [2.699, 1.34, 20.164], [9.218, 3.002, 19.776], [5.146, 4.826, 19.893], [10.325, 4.741, 20.179], [0.899, 1.323, 23.941], [4.838, 9.957, 14.688], [6.149, 4.822, 23.939], [5.232, 8.392, 19.617], [5.469, 6.992, 14.728], [8.706, 4.284, 12.904], [4.3, 1.44, 13.728], [9.129, 6.472, 16.352], [10.382, 8.05, 16.375], [6.939, 4.182, 14.526], [6.26, 8.597, 15.039], [9.364, 6.276, 14.519], [3.862, 1.883, 16.033], [0.182, 7.237, 10.211], [7.658, 5.024, 16.479], [6.528, 1.615, 13.578], [9.967, 6.131, 12.835], [7.43, 9.564, 13.884], [1.142, 1.225, 18.167], [10.492, 9.612, 14.781], [2.684, 9.651, 18.182], [6.411, 1.364, 18.792], [7.612, 8.097, 16.244], [5.252, 1.537, 20.171], [7.644, 2.86, 18.399]]}, "structure_after_r2SCAN": {"cell_angstrom": [10.5, 10.5, 29.0], "elements": "O Si O Si O O O O O O Si O Si O O O O Si O Si O O O Si O O Si O O O O Si Si Si O O Si O Si O O O O O O O Si Si Si O Si O Si Si O Si O O O O Si O Si Si O O O O O O Si O O Hf O O Hf Hf Hf Hf O Hf O O Hf O Hf Hf Hf Hf O Hf O O O Hf O O Hf Hf O O O O O O O O O O O Hf Hf O O O O O Hf O Hf Hf O Hf Hf O O O Hf O O O O O O O Hf O O O O O O O O Pb Ti O Pb Ti O O O O O Ti O Pb Pb O Ti O O O", "tags": "01110011101001001010010001100110000011100011000111010000011110111111101121121222211212222111122112211222212212121121222121121112222112111112121111111111111111111111", "positions_angstrom": [[3.092, 1.121, 7.425], [0.501, 8.476, 11.198], [5.233, 5.909, 9.741], [5.979, 9.032, 10.73], [2.183, 6.984, 5.633], [3.866, 6.94, 7.674], [1.777, 2.189, 9.441], [10.276, 9.876, 10.738], [3.137, 0.817, 11.222], [9.058, 6.115, 8.343], [2.988, 9.85, 10.486], [5.565, 9.463, 7.266], [1.804, 0.98, 8.39], [10.449, 4.442, 9.308], [3.583, 2.873, 5.611], [0.832, 9.074, 6.272], [9.535, 1.887, 9.89], [8.568, 6.41, 6.832], [2.105, 10.084, 9.153], [7.041, 9.083, 7.828], [3.903, 4.361, 7.908], [4.612, 4.487, 16.05], [1.005, 6.893, 7.945], [4.42, 4.039, 6.393], [9.868, 6.897, 5.943], [3.336, 3.307, 18.073], [7.44, 0.245, 12.927], [9.535, 0.22, 5.264], [8.294, 2.97, 7.893], [0.753, 1.644, 11.809], [4.469, 9.319, 10.21], [8.001, 0.454, 5.797], [0.483, 0.132, 5.999], [3.167, 1.306, 5.819], [6.786, 10.088, 5.059], [8.024, 4.979, 6.21], [2.597, 5.094, 11.406], [1.238, 5.445, 12.185], [8.002, 4.856, 11.627], [7.524, 7.674, 7.074], [7.779, 2.079, 5.618], [0.487, 0.898, 7.445], [6.958, 8.924, 9.432], [3.255, 7.879, 16.145], [7.997, 10.326, 7.326], [5.934, 3.531, 6.6], [3.774, 6.914, 6.03], [9.132, 3.354, 9.278], [2.105, 2.082, 11.026], [2.334, 10.322, 15.656], [7.532, 3.424, 6.542], [3.925, 5.791, 12.06], [3.947, 5.738, 8.781], [5.308, 9.598, 5.669], [4.627, 8.132, 5.318], [0.841, 7.464, 6.421], [4.285, 0.281, 5.252], [6.458, 10.23, 11.693], [8.009, 10.069, 18.417], [2.11, 8.79, 11.337], [9.927, 0.932, 11.15], [4.343, 5.45, 5.565], [0.023, 6.119, 9.021], [5.353, 6.134, 11.363], [8.028, 3.983, 10.277], [5.893, 7.643, 11.572], [2.778, 3.458, 11.512], [2.664, 5.589, 9.828], [8.804, 0.846, 12.276], [1.712, 0.873, 5.187], [4.495, 3.114, 16.896], [8.743, 6.288, 11.523], [4.357, 2.94, 21.962], [4.138, 9.95, 16.421], [10.815, 1.154, 19.992], [9.558, 8.186, 23.917], [1.788, 7.99, 17.757], [10.855, 2.935, 23.545], [2.943, 8.188, 22.444], [5.607, 2.936, 23.546], [7.078, 9.936, 22.154], [7.277, 8.136, 18.172], [11.014, 5.503, 17.084], [9.607, 6.435, 21.959], [9.585, 10.03, 19.821], [9.557, 1.188, 23.916], [10.854, 6.435, 23.544], [10.856, 9.935, 23.546], [8.192, 1.186, 22.441], [1.704, 4.77, 18.665], [3.348, 8.135, 20.376], [4.506, 3.028, 19.88], [0.589, 3.126, 18.268], [9.607, 9.934, 21.959], [4.309, 8.189, 23.92], [7.294, 4.63, 18.412], [10.551, 7.97, 12.676], [4.308, 4.692, 23.921], [2.942, 4.689, 22.445], [4.57, 6.503, 19.801], [5.802, 2.98, 17.93], [1.499, 4.686, 23.967], [4.308, 1.189, 23.919], [9.558, 4.687, 23.918], [1.83, 6.438, 22.156], [3.335, 6.288, 18.146], [9.608, 2.936, 21.958], [6.751, 8.185, 23.965], [8.345, 1.171, 20.326], [7.08, 2.935, 22.156], [8.612, 6.506, 18.293], [5.606, 9.935, 23.546], [4.697, 6.553, 16.4], [8.675, 8.165, 20.257], [6.75, 1.185, 23.968], [5.995, 6.264, 18.003], [1.829, 2.936, 22.158], [1.829, 9.938, 22.157], [8.193, 4.686, 22.441], [10.99, 9.371, 18.602], [2.942, 1.187, 22.445], [9.775, 6.346, 19.949], [1.048, 6.792, 19.215], [8.192, 8.186, 22.442], [4.423, 9.901, 19.8], [3.153, 4.672, 20.296], [5.431, 0.2, 18.098], [4.357, 9.937, 21.961], [5.606, 6.435, 23.545], [7.078, 6.435, 22.154], [4.358, 6.439, 21.961], [8.4, 4.716, 20.178], [6.418, 5.079, 11.974], [1.5, 8.186, 23.969], [5.704, 8.456, 16.792], [3.288, 1.204, 20.193], [9.784, 2.87, 19.8], [5.714, 4.678, 19.914], [10.893, 4.615, 20.206], [1.5, 1.185, 23.969], [5.227, 9.774, 14.716], [6.75, 4.685, 23.967], [5.782, 8.255, 19.633], [5.934, 6.826, 14.756], [8.801, 4.262, 12.899], [4.537, 1.243, 13.751], [9.597, 6.342, 16.378], [10.833, 7.939, 16.338], [7.197, 4.133, 14.603], [6.689, 8.45, 15.05], [9.715, 6.139, 14.545], [4.343, 1.743, 16.061], [0.223, 7.207, 10.219], [8.137, 4.892, 16.497], [6.736, 1.489, 13.676], [10.098, 6.118, 12.806], [7.765, 9.447, 13.844], [1.729, 1.106, 18.207], [10.909, 9.57, 14.843], [3.205, 9.448, 18.234], [6.963, 1.233, 18.812], [8.076, 7.958, 16.239], [5.85, 1.445, 20.195], [8.189, 2.734, 18.432]]}, "run_times": ["melt and quench of 2 cells with the learned potential PET-MAD, 64 runs (164 atoms): 3,334 to 6,077 s each on 4 vCPUs (AMD EPYC).", "r²SCAN relaxation, 127 runs (164 atoms): 115 to 1,108 s each on 16 vCPUs (AMD EPYC, Intel Xeon).", "HSE06 single point, 4 runs (164 atoms): 477 to 693 s each on 16 vCPUs (AMD EPYC)."]}